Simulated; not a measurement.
{"formula": "Co2NiSi", "space_group": "I-4m2", "property": "plasma frequency and Fermi velocity", "method": {"name": "r²SCAN", "program": "The DFT code and BoltzTraP2 26.3.1", "known_error": "In our tests on 28 metals, its plasma frequencies missed the measured ones by 13% in the median and were mostly too high, most of all in the magnets Fe and FeSn, at 1.7 and 2.6 times the measured."}, "notes": ["BoltzTraP2 interpolated the bands from 399 irreducible k-points. The sums over the Fermi surface are at 300 K, without spin–orbit coupling. The plasma frequency is Drude's, unscreened. All electrons are taken to have one mean free path λ, which isn't calculated. Correlations that make electrons heavier are left out.", "These are the figures of the magnetic order that is given, and can change much with that order.", "The remaining notes are on the crystal's structure and ground state.", "r²SCAN puts the magnetic metals Cr, Fe and Co too low in energy beside many of their compounds, so one that has been made can seem unstable, most of all where that element is among its competing phases.", "r²SCAN can give a metal moments that are too large, or that the real one lacks, and can choose the wrong order."], "structure": {"cell": {"a": 3.561, "c": 6.63}, "sites": [["Co", "2a", 0, 0, 0], ["Co", "2c", 0, 0.5, 0.25], ["Ni", "2b", 0, 0, 0.5], ["Si", "2d", 0, 0.5, 0.75]], "relaxed_in": "r²SCAN", "starting_structure": "a calculated one from the Alexandria database"}, "values": {"plasma_frequency_eV": 5.48, "rms_fermi_velocity_1e5_m_per_s": 4.01, "resistivity_times_mean_free_path_1e-16_ohm_m2": 8.46, "lowest_plasma_frequency_eV": 5.18, "highest_plasma_frequency_eV": 6.02, "resistivity_times_mean_free_path_along_best_axis_1e-16_ohm_m2": 7.99, "resistivity_times_mean_free_path_along_worst_axis_1e-16_ohm_m2": 9.6, "spin_polarisation_of_current_percent": 64}, "ground_state": {"method": "r²SCAN", "program": "dft", "energy_above_hull_meV_per_atom": 75, "magnetic_order": "ferromagnetic"}, "notes_on_the_results": {"notes": ["The plasma frequency is 5.18 eV in the ab plane and 6.02 along c, with a root mean square of 5.48.", "The resistivity times λ is 7.99 × 10⁻¹⁶ Ω m² in the ab plane and 9.60 along c, with a harmonic mean of 8.46.", "The mean plasma frequency is 4.96 eV for the majority spin and 2.32 eV for the minority spin, which add in squares. In these sums the two spins have 0.24 and 0.51 states per eV and atom, with root-mean-square velocities of 6.38 and 2.07 × 10⁵ m/s. With one relaxation time, the current's spin polarisation is 64%, in favour of the majority spin."]}, "run_times": {"this_property": ["r²SCAN single point with band energies, 3 runs (4 atoms, 5,488 k-points, spin-polarised): from 14 s (bands at 180 k-points) to 19 s (bands at 320 k-points) on 16 vCPUs (AMD EPYC), summing to 47 s.", "BoltzTraP2, band interpolation and Boltzmann transport, 2 runs (4 atoms, 7 bands): 17 s (180 irreducible k-points) and 19 s (399 irreducible k-points) on 4 vCPUs (Intel Xeon).", "Together these used 15 vCPU-minutes."]}}